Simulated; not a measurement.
{"series": "The I2 stacking fault on (0 0 0 1) in hcp Re, by normal strain", "what_changes": "the normal strain", "about": "These values are gathered from the members' own records, and the series may have further members that aren't given here. A pair of members is compared in the methods that have both. The methods disagree on it if two put it in opposite orders, each by more than any stated margin, and it's otherwise too close to tell if one is within that margin. Signs are counted likewise. A percentage is null where the mean size is within the margin. Agreement between methods doesn't show that they're right.", "quantities": [{"quantity": "the fault's energy, in mJ/m²", "methods_and_checks": [{"for": ["−3% of normal strain", "+3% of normal strain"], "about": "r²SCAN relaxed a member in the DFT code, with plane waves and PAW, and any other functional is a single point on that structure, scaled to its own volume but for HSE06 and TASK. The strain lies along the normal, with the plane's lattice held. Every functional's energy is at r²SCAN's constant normal stress, and counts the work done against that, which is most of the strain's effect, so their agreement on it says little. Against measured intrinsic faults in eight fcc metals, three of them from compilations, the median error was 7% (11 mJ/m²) in r²SCAN, 9% in PBEsol and 21% in RPBE. Other stackings weren't checked, nor any hcp metal but Co. The effect of strain or of carriers hasn't been checked against measurements."}, {"for": ["none"], "about": "r²SCAN relaxed a member in the DFT code, with plane waves and PAW, and any other functional is a single point on that structure, scaled to its own volume but for HSE06 and TASK. Against measured intrinsic faults in eight fcc metals, three of them from compilations, the median error was 7% (11 mJ/m²) in r²SCAN, 9% in PBEsol and 21% in RPBE. Other stackings weren't checked, nor any hcp metal but Co."}], "members": [{"member": "−3% of normal strain", "r2SCAN": 219.0, "PBEsol": 243.0, "RPBE": 222.0, "LDA": 259.0}, {"member": "none", "r2SCAN": 201.0, "PBEsol": 221.0, "RPBE": 200.0, "LDA": 233.0}, {"member": "+3% of normal strain", "r2SCAN": 171.0, "PBEsol": 196.0, "RPBE": 170.0, "LDA": 203.0}], "agreement": {"margin": 2.0, "all methods": {"on_each_member's_sign": {"agree": 3, "disagree": 0}, "on_each_pair's_order": {"agree": 3, "disagree": 0}}, "PBEsol against r2SCAN": {"on_each_member's_sign": {"agree": 3, "disagree": 0}, "on_each_pair's_order": {"agree": 3, "disagree": 0}, "mean_difference": 23.0, "mean_absolute_difference_as_percent_of_the_mean_size": 11.7, "mean_absolute_difference_in_changes_between_members_as_percent_of_their_mean_size": 10.4}, "RPBE against r2SCAN": {"on_each_member's_sign": {"agree": 3, "disagree": 0}, "on_each_pair's_order": {"agree": 3, "disagree": 0}, "mean_difference": 0.333, "mean_absolute_difference_as_percent_of_the_mean_size": 0.8, "mean_absolute_difference_in_changes_between_members_as_percent_of_their_mean_size": 8.3}, "LDA against r2SCAN": {"on_each_member's_sign": {"agree": 3, "disagree": 0}, "on_each_pair's_order": {"agree": 3, "disagree": 0}, "mean_difference": 34.7, "mean_absolute_difference_as_percent_of_the_mean_size": 17.6, "mean_absolute_difference_in_changes_between_members_as_percent_of_their_mean_size": 16.7}}}]}